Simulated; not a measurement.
{"formula": "Mg2Cd3TeS4", "space_group": "I-4m2", "property": "second-order optical susceptibility", "method": {"name": "r²SCAN perturbation theory to third order, for the electrons at low frequency with the ions held, on the structure from r²SCAN+rVV10", "program": "The DFT code, with our own scripts for the figures over directions", "known_error": "In our tests on CdTe, ZnGeP₂, GaAs and ZnO, whose gaps in r²SCAN are under 1.5 eV, the largest entries were 1.2, 1.2, 1.35 and 3.2 times those measured with infrared light (ZnO's by Zu et al., arXiv:2304.14532), and a smaller entry was far rougher."}, "notes": ["The response has local fields but no excitons, and keeps r²SCAN's own gap, which is about 1.4 eV on its k-mesh, though a mesh can miss the band edges.", "d is half of χ⁽²⁾, in Voigt's notation with x, y and z along a, b and c. Symmetry, and Kleinman's at low frequency, gives the entries that aren't listed, and all change sign in the inverted crystal.", "A powder's d is Kurtz and Perry's root mean square over orientations, which ignores phase matching. The largest d is a size, without its sign.", "The values leave out spin–orbit coupling.", "The remaining notes are on the crystal's structure and ground state.", "The gap in r²SCAN+rVV10 is typically 20 to 30% too narrow, by our tests."], "values": {"powder_d_pm_per_V": 8.24, "largest_d_with_pump_and_harmonic_polarised_alike_pm_per_V": 11.3, "light_polarised_for_that_d": "at θ = 55° from z and φ = 0° from x", "d_pm_per_V": {"d31": -9.75}, "refractive_indices_for_light_polarised": {"across c": 2.291, "along c": 2.246}, "miller_ratio_pm_per_V": 0.113}, "structure": {"cell": {"a": 4.211, "c": 28.906}, "sites": [["Mg", "4e", 0, 0, 0.4066], ["Cd", "2a", 0, 0, 0], ["Cd", "4e", 0, 0, 0.1875], ["Te", "2c", 0, 0.5, 0.25], ["S", "4f", 0, 0.5, 0.0495], ["S", "4f", 0, 0.5, 0.6375]], "relaxed_in": "r²SCAN+rVV10", "starting_structure": "a calculated one, made by putting other elements into a structure from the Materials Project or the Crystallography Open Database and relaxing it with the learned potential PET-OMat"}, "ground_state": {"method": "r²SCAN+rVV10", "program": "dft", "energy_above_hull_meV_per_atom": 51, "magnetic_order": "none"}, "notes_on_the_results": {"notes": ["Miller's ratio is the powder's d over the cube of the mean linear susceptibility. The run bounds its own numerical error at 0.01 pm/V in an entry of d."]}, "run_times": {"this_property": ["r²SCAN DFPT Raman tensors and χ⁽²⁾ with their ground state (10 atoms, 49 k-points, 648-point k-mesh for the density and further k-points of its own for the field's response): 7.0 min on 16 vCPUs (AMD EPYC)."]}}